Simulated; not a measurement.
{"formula": "MgHgSn2P4", "space_group": "I-4", "property": "orbital make-up of the electronic states", "method": {"name": "r²SCAN+rVV10, with Löwdin's projections of the states", "program": "our DFT code", "known_error": "In our tests on 61 crystals, our DFT code and VASP agreed within 0.05 eV on a centre and 1 point on a share nine times in ten, but another choice of orbitals often changes a share by 10 to 60% of itself, and typically moves a centre by 0.1 eV, or by 0.3 for an early metal's d and 0.7 for a metal's p."}, "notes": ["Our DFT code projects the states on free atoms' orbitals, made orthogonal by Löwdin's method, and our own script averages over energy, so counts and shares are approximate.", "A shell's centre is the mean energy of the middle 80% of its filled states, over all its element's atoms, and its marks are the means around their 10% and 90% points. Its count includes its share of the bonds, so a formally empty shell has one too.", "Energies are from the valence-band top, and states are counted down to −17 eV. A shell may have gaps between its marks, so its centre is a mean and needn't be a level. Weight in a distant band can pull a mark far out, and the centre too.", "The shares of the highest filled and the lowest empty state are means over any states that are degenerate with them. Those within 0.3 eV can differ, since a flatter band nearby can outweigh that state.", "These states are calculated without spin–orbit coupling, which would split Hg 5d and Sn 5p.", "The remaining notes are on the crystal's structure and ground state.", "Without spin–orbit coupling, a narrow gap in r²SCAN+rVV10 of a compound of Sb, Te, Hg or Tl can be too wide as well as too narrow."], "caution": "Some of these results are doubtful; see the notes after them.", "values": {"filled_shells": {"Hg 5d": {"electrons_per_atom": 9.9, "centre_eV": -6.81, "lower_mark_eV": -7.5, "upper_mark_eV": -5.5}, "Sn 5s": {"electrons_per_atom": 1.2, "centre_eV": -8.27, "lower_mark_eV": -11.8, "upper_mark_eV": -4.8}, "Sn 5p": {"electrons_per_atom": 2.2, "centre_eV": null, "lower_mark_eV": null, "upper_mark_eV": -1.7}, "P 3p": {"electrons_per_atom": 4.1, "centre_eV": -2.51, "lower_mark_eV": -6.1, "upper_mark_eV": -0.7}}, "shares_within_0.3_eV_of_the_valence_band_top_percent": {"P 3p": 87, "Hg 5d": 4, "Sn 5p": 3, "the rest": 6}, "shares_within_0.3_eV_of_the_conduction_band_bottom_percent": {"P 3p": 24, "Sn 5s": 22, "Sn 5p": 1, "the rest": 52}, "shares_of_the_highest_filled_state_percent": {"P 3p": 88, "Hg 5d": 4, "Sn 5p": 3, "the rest": 5}, "shares_of_the_lowest_empty_state_percent": {"Sn 5s": 24, "P 3p": 14, "the rest": 61}}, "structure": {"cell": {"a": 5.889, "c": 11.505}, "sites": [["Mg", "2a", 0, 0, 0], ["Hg", "2c", 0, 0.5, 0.25], ["Sn", "2b", 0, 0, 0.5], ["Sn", "2d", 0, 0.5, 0.75], ["P", "8g", 0.2457, 0.2527, 0.6237]], "relaxed_in": "r²SCAN+rVV10", "starting_structure": "a calculated one from the Open Quantum Materials Database"}, "ground_state": {"method": "r²SCAN+rVV10", "program": "our DFT code", "energy_above_hull_meV_per_atom": 43, "magnetic_order": "none"}, "notes_on_the_results": {"notes": ["Part of Sn 5p lies far down, among the s bands, which pull its lower mark down to −10.6 eV, and can pull its centre too, which comes out at −4.70 eV, so neither is given as a value.", "At the conduction-band bottom the band is so light that few k-points lie near it, so the shares within 0.3 eV of it may be off by 10 points.", "The rest of the states lies in shells that aren't named, such as most elements' outer s, or in no orbital, as between the atoms. At the conduction-band bottom it is so large that the named shells are a poor description. Most metals' empty p shells aren't projected on, so their neighbours' counts and shares take in part of that weight."]}, "run_times": {"this_property": ["Our DFT code, r²SCAN+rVV10 single point with density of states (8 atoms, 6×6×6 k-mesh, 11×11×11 k-mesh for the density of states): 21 s on 16 vCPUs (AMD EPYC)."]}}